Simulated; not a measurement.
{"molecule": "AuH", "what": "The cross section and rate for the ionisation of gold monohydride by electrons, with its polarisability, in the gas", "formula": "HAu", "about": "Each species is calculated as one molecule in vacuum, in its lowest form found. Molecules are chosen to fill series, and some have never been made.", "series": ["The ions of MH, in the gas", "The ions of AuX, in the gas"], "method": {"structure": "The lowest form found of the neutral, a singlet, from starts that the learned potential OrbMol-v2 proposed. It was relaxed in ωB97X-D3(BJ), in PySCF.", "cross_section": "The binary-encounter-Bethe (BEB) model of Kim and Rudd (Phys. Rev. A 50, 3954), a formula with no fitted constant, on the binding and kinetic energies of Hartree–Fock orbitals from PySCF 2.15.1. Those are in def2-TZVP. The level with the largest share (98%) of the orbital that ωB97X-D3(BJ)'s ion lacks is moved to ωB97M-V's vertical ionisation energy, as is any that lies above that, and the others keep Hartree–Fock's energies, which are often too deep. The rates depend strongly on those levels, so they're rougher than the peak. It's the total over all the ions that a collision gives, but leaves out excitation followed by autoionisation. Orbitals of like energies are listed together. Atoms beyond Ne have that basis uncontracted, and SBKJC core potentials, after Huo and Kim (Chem. Phys. Lett. 319, 576). Ionisation from those cores is left out.", "on_G₀W₀'s_levels": "The same sum, on ωB97X-D3(BJ)'s orbitals in that basis, with their binding energies from PySCF's G₀W₀ (density-fitted, by analytic continuation), and with no level moved. Each estimates a band of the photoelectron spectrum, without spin–orbit coupling, though beyond about 20 eV a real band often breaks up into satellites. Levels that DFT puts deeper than 40 eV only keep DFT's energies, and are marked so. A level's make-up is Löwdin's, in the free atoms' orbitals.", "dipole_and_polarisability": "ωB97M-V without its VV10 term, in PySCF, with all electrons in x2c-TZVPPall and diffuse functions. The polarisability is the electronic part alone, from the dipole in small static fields."}, "checks_against_measurements": ["On 1 measured peak cross section of a transition metal's compound, BEB on Hartree–Fock's levels is off by 0.30 Å² (2.0%), but that is too few to judge. BEB on G₀W₀'s levels is off by 9.7%.", "The rates, and the cross sections away from the peak, aren't checked.", "On 23 measured first photoelectron bands of transition metals' compounds (mostly closed shells), G₀W₀ is off by a mean of 0.25 eV (2.6%) and at most 0.7 eV, which passes the limit of 5% that was set beforehand. Their deeper levels aren't checked.", "On 16 measured polarisabilities (of hydrides, halides, three metallocenes and OsO4), ωB97M-V is off by a mean of 0.31 Å³ (3.6%), which passes the limit of 6% that was set beforehand, as do its trends. It had no case like this one, so this counts as unchecked."], "vertical_ionisation_energy_eV": {"ωB97M-V": 9.93, "PBE0-D3(BJ)": 10.07, "r²SCAN-D4": 10.23, "B2GP-PLYP-D3(BJ)": 10.15, "CCSD(T)": 10.17}, "Hartree–Fock_orbitals_[binding_eV,kinetic_eV,electrons]": [[9.5, 28.7, 2, "moved to the ionisation energy"], [12.7, 69.0, 4], [13.1, 68.6, 4], [15.0, 48.5, 2], [75.3, 67.8, 6], [128.0, 52.3, 2]], "BEB_cross_section_Å²": {"10 eV": 0.00901, "12 eV": 0.301, "15 eV": 1.09, "20 eV": 2.63, "30 eV": 4.58, "50 eV": 6.05, "70 eV": 6.36, "100 eV": 6.25, "200 eV": 5.13, "500 eV": 3.12, "1000 eV": 1.93}, "its_peak": {"eV": 74, "Å²": 6.37}, "BEB_rate_coefficient_for_Maxwellian_electrons_m³_per_s": {"kT = 2 eV": {"value": 1.8e-16, "with_the_methods'_highest_and_lowest_ionisation_energies": [1.5e-16, 1.8e-16]}, "kT = 3 eV": {"value": 1.4e-15, "with_the_methods'_highest_and_lowest_ionisation_energies": [1.3e-15, 1.4e-15]}, "kT = 5 eV": {"value": 9.3e-15, "with_the_methods'_highest_and_lowest_ionisation_energies": [8.8e-15, 9.3e-15]}, "kT = 10 eV": {"value": 4.7e-14, "with_the_methods'_highest_and_lowest_ionisation_energies": [4.5e-14, 4.7e-14]}}, "on_G₀W₀'s_levels": {"G₀W₀_levels_[binding_eV,kinetic_eV,electrons,make-up]": [[9.8, 32.9, 2, "49% Au 6s, 31% Au 5d"], [11.3, 68.0, 4, "100% Au 5d"], [11.8, 67.5, 4, "100% Au 5d"], [14.2, 43.9, 2, "58% Au 5d, 35% H 1s"], [67.0, 68.6, 6, "100% Au 5p", "DFT's"], [115.7, 53.7, 2, "99% Au 5s", "DFT's"]], "BEB_cross_section_Å²": {"10 eV": 0.03, "12 eV": 0.424, "15 eV": 1.57, "20 eV": 3.3, "30 eV": 5.4, "50 eV": 6.94, "70 eV": 7.23, "100 eV": 7.07, "200 eV": 5.76, "500 eV": 3.48, "1000 eV": 2.14}, "its_peak": {"eV": 74, "Å²": 7.24}, "BEB_rate_coefficient_for_Maxwellian_electrons_m³_per_s": {"kT = 2 eV": 2.5e-16, "kT = 3 eV": 1.9e-15, "kT = 5 eV": 1.2e-14, "kT = 10 eV": 5.6e-14}, "agreement": "Its first level, at 9.77 eV, is 2% below ωB97M-V's vertical ionisation energy without its spin–orbit shift. Its peak is 14% above that on Hartree–Fock's levels, and its rate at kT = 3 eV is 34% above theirs."}, "in_ωB97M-V": {"dipole_moment_D": 1.76, "mean_polarisability_Å³": 5.33}, "atoms_in_ωB97X-D3(BJ)_Å": "Au 0.000 0.000 0.000; H 0.319 0.629 1.376", "run_times": ["ωB97X-D3(BJ) relaxations of a neutral species, with its vibrations, and its single points in four functionals and with spin–orbit coupling, and its ions at that structure, its Hartree–Fock orbitals and its dipole in small fields, in PySCF (2 atoms): 118 s on 4 vCPUs (AMD EPYC).", "ωB97X-D3(BJ) single points of a neutral and its cation, with the neutral's Hartree–Fock orbitals and G0W0 levels, in PySCF (2 atoms): 12 s on 4 vCPUs (Intel Xeon)."]}